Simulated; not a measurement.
{"formula": "Nb4NiP", "space_group": "P4/mcc", "property": "optical response and colour of a metal", "method": {"name": "r²SCAN", "program": "dft", "known_error": "In our tests on 21 metals, its reflectance near 633 nm missed the measured one by 4 percentage points in the median, but by 19 to 28 in copper, TiN and AuAl₂, and in an earlier test by 38 in VN."}, "notes": ["The spectrum is that of independent particles, without local fields or spin–orbit coupling. The free electrons' damping isn't calculated, but taken as 0.1 eV. The transitions between bands are smeared by 0.1 eV, and their lifetimes, which would smooth peaks and dips, are left out.", "A reflectance is a flat surface's at normal incidence, and the colour is that of its mirror reflection in daylight. They and ε are means over polarisations. The film is free-standing and has that mean ε, and the sunlight is AM1.5G. The sphere is far smaller than the wavelength, and a value for a range is a mean over photon energy. The dip is the lowest clear local minimum from 390 to 750 nm, and its place is only rough.", "The lowest plasmon is taken as the first energy at which ε₁ rises through zero with an ε₂ under 2, or under 5 if that zero is sharp. The strongest peak of energy loss can lie far higher. Over 8 eV ε₁ often grazes zero, so the plasmon can be many eV wide, and another zero could have counted. Its energy hasn't been tested against measurement.", "The remaining notes are on the crystal's structure and ground state.", "A real form can lie above another if it is made at high pressure or temperature. DFT can also misrank two forms, as r²SCAN puts rutile above anatase, and hcp Co above bcc."], "caution": "The crystal's structure or ground state is in some doubt; see the notes after the results.", "values": {"unscreened_plasma_energy_of_free_electrons_eV": 2.94, "least_unscreened_plasma_energy_over_polarisations_eV": 2.6, "polarisation_of_plasmon_and_onset": "along c", "lowest_plasmon_eV": 20.07, "interband_onset_eV": null, "reflectance_percent": {"450 nm": 57, "550 nm": 62, "633 nm": 61, "650 nm": 62}, "permittivity_at_633_nm": {"ε1": 0.71, "ε2": 33}, "dip_in_reflectance": {"wavelength_nm": 400, "reflectance_percent": 51}, "interband_ε2": {"0.5 eV": 84, "0.75 eV": 52, "1 eV": 49, "1.25 eV": 43, "1.5 eV": 45, "2 eV": 32, "3 eV": 17, "5 eV": 11}, "colour_CIELAB": {"L*": 83, "a*": -2, "b*": 4, "C*": 4}, "sunlight_absorbed_by_an_opaque_piece_percent": 38, "daylight_through_a_10_nm_film_percent": 14, "width_of_hyperbolic_range_eV": 0.0, "absorption_of_a_small_sphere_in_water_um2_per_um3": {"400 to 700 nm": 11, "700 to 1350 nm": 3.1}, "mean_interband_ε2_from_800_to_2500_nm": 51}, "structure": {"cell": {"a": 6.142, "c": 4.963}, "sites": [["Nb", "8m", 0.1625, 0.3381, 0], ["Ni", "2a", 0, 0, 0.25], ["P", "2c", 0.5, 0.5, 0.25]], "relaxed_in": "r²SCAN", "starting_structure": "a calculated one from the Materials Project"}, "ground_state": {"method": "r²SCAN", "program": "dft", "energy_above_hull_meV_per_atom": 107, "magnetic_order": "none"}, "notes_on_the_results": {"notes": ["The free electrons' plasma energy is 2.94 eV (2.6 across c and 3.5 along c). The plasmon is given for light polarised along c, where the crystal conducts best. That polarisation's ε₁ first rises through zero at 0.63 eV, but with an ε₂ of 60 that is too damped to count as a plasmon. The lowest zero that is sharp, or has little loss, is the plasmon at 20.07 eV.", "For light polarised along c, the ε₂ of the transitions between bands is already over 1 at 0.3 eV, the lowest energy that is looked at, so no onset is given. A clear window, in which it stays under 1 just above the plasmon, is looked for only where the plasmon lies under 5 eV.", "At 633 nm, by axis, ε is −1.9 + 32i across c and 5.9 + 33i along c. Depending on the polarisation, it reflects 62% across c and 59% along c, a contrast of 3 points.", "The absorption of a small sphere of it in water has no strong, clear peak between 0.5 and 5 eV, but rises to 49 μm² per μm³ by 5 eV. The sphere's plasmon needs ε₁ near −3.5 and a small ε₂.", "From 1.76 eV to 2.17 eV, ε₁ is negative for one polarisation and positive for another, and that is the widest of several such stretches. But to count as hyperbolic it has to be larger in size than ε₂ in both, and no such range is 0.05 eV wide. Within that stretch it comes nearest at 1.88 eV, where ε is −2.4 + 35i across c and 5.1 + 32i along c.", "The remaining notes are on the crystal's structure and ground state.", "The crystal lies 107 meV per atom above another structure of this formula, one from our own calculations in space group P4/nbm."]}, "run_times": {"this_property": ["r²SCAN single point with independent-particle optics (12 atoms, 300 k-points, 107 empty bands): 36 min on 4 vCPUs (AMD EPYC)."]}}